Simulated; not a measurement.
{"formula": "Zr2ON2", "space_group": "P1", "property": "relaxed structure and formation energy", "method": {"name": "r²SCAN", "program": "dft", "known_error": "On compounds other than oxides and halides in our tests, it missed measured formation enthalpies by 0.06 eV per atom and volumes by 1.6% on average. Its competing phases and elements may have used any of our builds. Put on one zero, their energies agreed within 0.13 meV per atom in nine of ten, but about one magnetic run in fifty ended in another state."}, "notes": ["A learned potential took the relaxation's first steps, and DFT finished it. No distortion of lower symmetry was looked for, except any that an order of spins or orbitals brings, so the crystal may be unstable against one.", "The hull is built from a list of measured and predicted phases of these elements, in the same method. Most of those were relaxed by a learned potential and then loosely by DFT, which in a few left the potential's cell as it was.", "In our tests the cohesive energies of 22 transition metals missed by 0.4 eV per atom on average, and a compound carries its elements' errors in proportion.", "A label such as Zr1 counts that element's sites, in the structure's order.", "The formation energy is relative to ω-Zr (lower in r²SCAN than its usual form), O₂ molecules and N₂ molecules.", "The relaxed crystal is itself among the listed phases, one from the Materials Project.", "The gap in r²SCAN is typically 20 to 30% too narrow, by our tests."], "values": {"formation_energy_eV_per_atom": -2.405, "energy_above_hull_meV_per_atom": 0, "cohesive_energy_eV_per_atom": 7.16, "band_gap_eV": 2.1, "gap_is_direct": false, "least_direct_gap_eV": 2.17, "density_g_per_cm3": 5.76, "volume_Å3_per_atom": 13.06, "magnetic_order": "none", "dimensions_of_bonding": 3, "is_polar": true, "nearest_neighbours_Å": {"Zr–N": 2.09, "Zr–O": 2.14}, "neighbours": {"Zr1, Zr15 and Zr16": "3 N at 2.09 to 2.23 Å and 3 O at 2.14 to 2.22 Å", "Zr2, Zr4 and Zr12": "4 N at 2.11 to 2.26 Å and 2 O at 2.17 to 2.23 Å", "Zr3, Zr7 and Zr9": "5 N at 2.12 to 2.29 Å and 1 O at 2.23 to 2.33 Å", "Zr5, Zr6, Zr8, Zr10, Zr11, Zr13 and Zr14": "4 N at 2.09 to 2.23 Å and 2 O at 2.20 to 2.31 Å", "O1, O2, O3, O4, O5, O6, O7 and O8": "4 Zr at 2.14 to 2.33 Å", "N1, N3, N4, N5, N6, N7, N8, N10, N11, N12, N13, N14, N15 and N16": "4 Zr at 2.09 to 2.29 Å", "N2": "4 Zr at 2.12 to 2.26 Å", "N9": "4 Zr at 2.10 to 2.23 Å"}, "shortest_distances_of_other_pairs_Å": {"Zr–Zr": 3.22}, "lowest_mixture_of_other_formulas": [{"formula": "Zr3O3N2", "space_group": "Cm", "share_of_atoms": 0.533, "formation_energy_eV_per_atom": -2.903, "structure_is_from": "the Materials Project"}, {"formula": "Zr3N4", "space_group": "Pnma", "share_of_atoms": 0.467, "formation_energy_eV_per_atom": -1.806, "structure_is_from": "the Materials Project"}], "energy_above_that_mixture_meV_per_atom": -13}, "structure": {"cell": {"a": 8.776, "b": 8.785, "c": 8.794, "alpha": 109.49, "beta": 109.44, "gamma": 109.38}, "sites": [["Zr", "1a", 0, 0, 0], ["Zr", "1a", 0.0001, 0.4952, 0.5037], ["Zr", "1a", 0.0305, 0.2351, 0.7138], ["Zr", "1a", 0.2137, 0.4515, 0.1718], ["Zr", "1a", 0.2412, 0.6901, 0.9569], ["Zr", "1a", 0.2663, 0.2159, 0.4764], ["Zr", "1a", 0.2871, 0.9577, 0.7471], ["Zr", "1a", 0.4656, 0.1802, 0.2175], ["Zr", "1a", 0.4935, 0.4168, 0.9267], ["Zr", "1a", 0.4975, 0.9235, 0.4316], ["Zr", "1a", 0.53, 0.7405, 0.719], ["Zr", "1a", 0.7133, 0.4504, 0.6694], ["Zr", "1a", 0.737, 0.1908, 0.9545], ["Zr", "1a", 0.7553, 0.708, 0.4541], ["Zr", "1a", 0.7787, 0.9492, 0.2456], ["Zr", "1a", 0.9691, 0.6726, 0.2183], ["O", "1a", 0.0079, 0.2385, 0.443], ["O", "1a", 0.0199, 0.9345, 0.2267], ["O", "1a", 0.2001, 0.9301, 0.9525], ["O", "1a", 0.4774, 0.6574, 0.4335], ["O", "1a", 0.5203, 0.9455, 0.1857], ["O", "1a", 0.7665, 0.4451, 0.9338], ["O", "1a", 0.7998, 0.7444, 0.7366], ["O", "1a", 0.9848, 0.432, 0.2344], ["N", "1a", 0.0195, 0.7467, 0.4922], ["N", "1a", 0.2162, 0.7189, 0.2044], ["N", "1a", 0.232, 0.1582, 0.6851], ["N", "1a", 0.2592, 0.2488, 0.235], ["N", "1a", 0.2825, 0.6945, 0.7265], ["N", "1a", 0.2971, 0.4804, 0.9793], ["N", "1a", 0.4828, 0.4773, 0.7028], ["N", "1a", 0.4894, 0.1715, 0.4742], ["N", "1a", 0.5108, 0.9771, 0.6902], ["N", "1a", 0.5206, 0.2146, 0.0063], ["N", "1a", 0.7075, 0.6754, 0.1897], ["N", "1a", 0.7145, 0.4365, 0.421], ["N", "1a", 0.7384, 0.9655, 0.9969], ["N", "1a", 0.777, 0.9765, 0.5022], ["N", "1a", 0.9772, 0.1947, 0.9209], ["N", "1a", 0.9775, 0.4662, 0.7359]], "relaxed_in": "r²SCAN", "before_relaxation": {"source": "a calculated one from the Materials Project", "space_group": "P1", "cell": {"a": 8.78, "b": 8.788, "c": 8.797, "alpha": 109.49, "beta": 109.44, "gamma": 109.38}, "sites": [["Zr", "1a", 0, 0, 0], ["Zr", "1a", 0.0002, 0.4952, 0.5038], ["Zr", "1a", 0.0305, 0.2352, 0.7139], ["Zr", "1a", 0.2138, 0.4517, 0.1719], ["Zr", "1a", 0.2412, 0.6903, 0.9569], ["Zr", "1a", 0.2661, 0.2159, 0.4762], ["Zr", "1a", 0.2873, 0.9579, 0.7472], ["Zr", "1a", 0.4658, 0.1802, 0.2175], ["Zr", "1a", 0.4935, 0.417, 0.9267], ["Zr", "1a", 0.4977, 0.9236, 0.4318], ["Zr", "1a", 0.53, 0.7406, 0.7192], ["Zr", "1a", 0.7134, 0.4504, 0.6696], ["Zr", "1a", 0.7372, 0.191, 0.9549], ["Zr", "1a", 0.7554, 0.7079, 0.4543], ["Zr", "1a", 0.7786, 0.9491, 0.2457], ["Zr", "1a", 0.9692, 0.6728, 0.2183], ["O", "1a", 0.0078, 0.2384, 0.443], ["O", "1a", 0.0197, 0.9344, 0.2265], ["O", "1a", 0.2002, 0.9303, 0.9524], ["O", "1a", 0.4774, 0.6574, 0.4337], ["O", "1a", 0.5205, 0.9457, 0.186], ["O", "1a", 0.7665, 0.4454, 0.9339], ["O", "1a", 0.7998, 0.7442, 0.7368], ["O", "1a", 0.985, 0.4322, 0.2345], ["N", "1a", 0.0197, 0.7468, 0.4924], ["N", "1a", 0.2163, 0.719, 0.2044], ["N", "1a", 0.2321, 0.1582, 0.6851], ["N", "1a", 0.2592, 0.2488, 0.2349], ["N", "1a", 0.2826, 0.6947, 0.7266], ["N", "1a", 0.2972, 0.4805, 0.9792], ["N", "1a", 0.4825, 0.4773, 0.7027], ["N", "1a", 0.4893, 0.1714, 0.4742], ["N", "1a", 0.5112, 0.9773, 0.6904], ["N", "1a", 0.5208, 0.2148, 0.0065], ["N", "1a", 0.7074, 0.6752, 0.1898], ["N", "1a", 0.7146, 0.4364, 0.4211], ["N", "1a", 0.7385, 0.9656, 0.9971], ["N", "1a", 0.7771, 0.9764, 0.5024], ["N", "1a", 0.9773, 0.1949, 0.921], ["N", "1a", 0.9776, 0.4662, 0.736]]}}, "notes_on_the_results": {"notes": ["Through its 1 to 3 O and 3 to 5 N, each Zr shares edges with 6 Zr, and corners with 6 Zr (Zr–N/O–Zr 122 to 129°).", "Another structure of this formula, one from the Materials Project in space group P1 too, lies 4 meV per atom above the crystal, which counts as a tie, and has nearly the same volume.", "No moments survive from a start with parallel spins.", "The band gap is indirect, from a point near k = (0.35, −0.29, 0.28) to Γ. The least direct gap lies at Γ. Here k is in the reciprocal axes of the conventional cell."]}, "run_times": {"relaxation_and_ground_state": ["The learned potential PET-MAD, first guess at the structure, which DFT may not use (40 atoms): 21 s on 4 vCPUs (AMD EPYC).", "r²SCAN single point, 2 runs (40 atoms): 40 s (3×3×3 k-mesh, spin-polarised) and 59 s (96 k-points) on 16 vCPUs (AMD EPYC).", "r²SCAN relaxation (40 atoms, 3×3×3 k-mesh, 6 steps): 40 s on 16 vCPUs (AMD EPYC).", "r²SCAN single point with band energies, 3 runs (40 atoms, 3×3×3 k-mesh): from 28 s (bands at 28 k-points) to 85 s (bands at 134 k-points) on 16 vCPUs (AMD EPYC), summing to 2.4 min.", "Together these used 76 vCPU-minutes."]}}